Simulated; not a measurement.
{"material": "amorphous SiO₂/largely crystalline HfO₂ with an oxide layer of Sm", "family": "dipole layers between amorphous silica and largely crystalline hafnia", "design": {"dopant": "Sm", "codopant": null, "share": 50}, "added_cations_1e14_per_cm2": {"Sm": 7.26}, "method": "Learned potentials made this structure. NEP89 quenched the two films, and PET-MAD relaxed them, and then, with every mass set to 25 u, melted the middle of the stack at 5000 K, held it at 3200 K for 4.5 ps, cooled it to 1400 K in 9 ps and then to 100 K, and relaxed it. r²SCAN in our DFT code at 500 eV (PAW, Γ point, dipole correction) then relaxed it for up to 12 steps, towards 0.12 eV/Å. Atoms tagged 0 stayed where the potentials put them, and those tagged 2 moved as one body. The undoped stacks' and crystalline oxides' values were calculated beforehand in our DFT code, with the same PAW files. A threshold shift is the vacuum step of a blank, which is the same stack with a layer of HfO₂, less this stack's. The learned potential is poor for open 4f shells, so it melted Y in place of Sm, and only the DFT relaxation tells the two apart. There Sm is trivalent, with its 4f electrons held in the core, so their levels are left out of the gap.", "check_against_measurements": "This method missed its check: for six elements, differences between mean shifts were 0.32 V off, where 0.25 was allowed and predicting no change gives 0.44. That supports a large change's direction, and not its size. The other quantities are unchecked. No measured shift was compared for Sm.", "limits": "There is no silicon channel, gate metal or fixed charge, and the layer was put at the interface by hand. The potentials have no explicit long-range electrostatics. PET-MAD's energies favour large dipoles more than r²SCAN's do, so it probably exaggerates differences between layers. The slab's free faces can set its gap. The melt's height is fixed by an assumed volume for each oxide, which the added thickness mostly repeats.", "note": "This is one small glass. Its step scatters from glass to glass by 0.6 to 1.2 V, depending on the layer, so only the mean of many is a prediction. A state's shares are as our DFT code divides it among the atoms, and another division would give other shares.", "caution": "Some of these results are doubtful; see the notes after them.", "zero_of_the_shifts": "The blank only adds HfO₂ to HfO₂, which should shift nothing, yet its vacuum step lies 0.26 ± 0.05 V from that of the stack with no layer, for an unknown cause. So the zero of these shifts is unsure by about that much, and those from the blank were mostly more negative than the measured ones.", "threshold_shift_of_all_cells_V": {"mean": -0.612, "standard_error": 0.08, "cells": 127, "mean_from_the_stack_with_no_layer": -0.344}, "r2SCAN": {"vacuum_step_hafnia_less_silica_eV": -0.456, "slab_gap_eV": 3.827, "highest_filled_state_shares": {"O": 0.95, "Si": 0.0, "Hf": 0.02, "Sm": 0.03}, "lowest_empty_state_shares": {"O": 0.58, "Si": 0.03, "Hf": 0.07, "Sm": 0.32}, "threshold_shift_V": -1.188, "largest_force_left_eV_per_angstrom": 0.115, "dopants": {"Sm": {"effective_coordination_number": 5.72, "oxygen_bond_angstrom": 2.341, "share_of_its_oxygens_on_Si": 0.36, "share_of_its_oxygens_on_Hf": 0.64}}, "Si_O_Si_bridges": 44, "oxygens_on_one_Si": 8, "O_O_bonds": 0}, "structure_from_the_learned_potentials": {"cell_angstrom": [10.5, 10.5, 29.0], "elements": "O O O O O O Si Si Si O O O Si O Si Si Si Si O O O O O Si O O O Si O O Si O O O Si O O O Si O O Si O O O O O Si Si O Si O O O O O Si O O Si O Si O Si Si Si O O Si O O O O Hf Hf O Hf Hf O O Hf O O O Hf O O O O O O O Hf O Hf O O O O O Hf Hf O O O Hf Hf Hf O Hf O Hf O O O Hf O Hf O O O O O Hf O O O O O Hf O O Hf O Hf O O O Hf O O Hf Hf O O O O Sm Sm Sm Sm O Sm Sm O Sm O O O Sm O O O O", "tags": "11001100000011010001100001110101101101101100000100001011100001010101011112222112122221212122212121222122211211112112121221211112221211111111221211111111111111111111", "positions_angstrom": [[0.969, 5.242, 12.077], [3.182, 5.655, 10.665], [2.245, 6.961, 5.88], [9.739, 0.756, 5.094], [9.871, 1.185, 9.816], [5.776, 10.038, 10.641], [4.377, 3.445, 6.662], [8.325, 4.834, 6.442], [2.793, 5.748, 6.809], [3.972, 4.904, 6.03], [1.731, 2.239, 8.732], [9.006, 8.667, 5.422], [4.14, 9.49, 10.922], [3.751, 9.515, 12.479], [6.05, 4.673, 8.67], [9.29, 8.974, 13.208], [5.438, 9.182, 6.498], [8.047, 7.608, 6.219], [8.058, 1.578, 6.865], [1.305, 1.126, 11.161], [3.922, 8.033, 10.267], [2.16, 9.079, 7.631], [0.265, 2.458, 6.67], [9.608, 6.411, 8.453], [4.755, 3.789, 8.222], [6.929, 3.996, 9.879], [7.214, 6.574, 14.388], [0.1, 0.044, 10.78], [3.973, 8.956, 5.823], [8.9, 4.195, 11.723], [6.451, 1.424, 6.742], [6.452, 3.658, 12.554], [3.642, 4.065, 12.631], [10.213, 9.863, 7.301], [10.231, 4.82, 11.031], [0.423, 3.657, 10.212], [1.187, 9.284, 5.224], [5.506, 6.054, 9.319], [4.942, 3.094, 13.051], [9.506, 5.06, 7.555], [9.698, 5.984, 10.024], [2.729, 5.374, 12.188], [5.422, 9.258, 8.141], [1.712, 4.614, 7.281], [3.032, 2.526, 6.548], [6.487, 8.022, 6.092], [5.645, 2.652, 6.03], [3.995, 6.587, 9.594], [9.346, 2.083, 6.004], [3.34, 6.514, 8.121], [2.411, 8.58, 6.095], [6.914, 4.845, 7.289], [8.843, 7.517, 12.578], [8.411, 7.38, 7.828], [0.588, 9.35, 9.813], [9.822, 9.977, 12.048], [0.734, 2.122, 9.971], [0.404, 7.352, 8.224], [8.251, 6.157, 5.505], [1.647, 2.975, 7.303], [6.047, 0.08, 5.939], [7.234, 7.092, 12.807], [5.942, 1.275, 8.275], [7.313, 4.422, 11.399], [10.173, 9.781, 5.68], [5.263, 0.05, 9.126], [8.738, 3.546, 5.521], [3.712, 0.081, 9.717], [0.667, 8.96, 8.245], [6.999, 5.952, 11.689], [0.443, 4.701, 18.119], [4.885, 1.568, 12.701], [1.725, 7.127, 19.212], [2.043, 4.65, 22.374], [9.04, 4.644, 22.38], [0.291, 0.508, 22.082], [0.296, 7.233, 23.475], [7.292, 8.291, 19.683], [5.578, 9.706, 20.23], [7.294, 5.759, 22.095], [0.284, 8.397, 19.85], [7.294, 0.51, 22.089], [5.545, 6.09, 23.906], [0.275, 3.23, 21.891], [3.792, 1.98, 23.475], [2.076, 9.508, 20.264], [2.041, 0.84, 23.892], [9.132, 7.186, 19.591], [5.54, 3.278, 23.859], [7.148, 6.95, 17.9], [2.051, 8.533, 23.838], [3.81, 8.482, 21.887], [0.287, 1.982, 23.474], [7.225, 4.575, 18.717], [3.801, 7.235, 23.474], [2.316, 4.23, 16.045], [9.046, 8.53, 23.852], [9.2, 4.481, 20.178], [2.047, 6.093, 23.898], [2.034, 3.28, 23.841], [5.546, 9.895, 22.37], [0.223, 8.682, 16.272], [9.042, 0.835, 23.9], [3.795, 0.51, 22.08], [5.551, 8.532, 23.85], [7.4, 2.946, 19.787], [5.547, 0.5, 18.579], [5.546, 4.644, 22.383], [9.632, 6.962, 16.653], [3.702, 3.128, 19.846], [0.413, 9.485, 18.16], [5.521, 5.689, 18.574], [5.537, 0.835, 23.898], [3.934, 6.977, 18.007], [9.043, 9.716, 16.309], [7.29, 1.981, 23.482], [7.171, 1.689, 18.148], [9.042, 9.894, 22.373], [9.784, 4.513, 14.459], [9.049, 6.088, 23.904], [3.8, 3.231, 21.894], [7.011, 9.563, 18.089], [3.798, 5.757, 22.09], [4.16, 3.529, 16.39], [1.747, 7.015, 16.003], [3.702, 4.448, 18.238], [5.558, 7.21, 19.965], [9.033, 3.278, 23.858], [7.288, 3.228, 21.897], [2.044, 9.899, 22.367], [1.957, 9.779, 15.859], [0.292, 5.756, 22.089], [3.768, 8.335, 19.657], [3.931, 9.738, 18.254], [0.37, 3.231, 19.741], [2.062, 1.958, 19.516], [5.629, 4.879, 16.587], [9.214, 1.991, 19.801], [2.212, 5.917, 17.661], [5.429, 1.934, 19.98], [0.29, 8.481, 21.889], [7.298, 7.235, 23.481], [8.907, 5.638, 18.215], [7.3, 8.479, 21.892], [5.203, 3.264, 14.666], [4.146, 1.833, 17.491], [6.132, 8.164, 12.515], [7.266, 8.427, 16.046], [2.13, 0.459, 17.844], [9.025, 0.446, 18.197], [5.951, 10.172, 13.177], [8.989, 9.649, 20.172], [0.132, 3.486, 16.22], [7.355, 4.527, 15.102], [5.3, 9.188, 15.104], [0.448, 6.22, 14.176], [0.26, 1.74, 17.441], [0.037, 8.482, 14.163], [2.687, 6.501, 13.346], [3.288, 8.55, 14.585], [5.318, 4.492, 20.272], [8.652, 4.176, 16.749], [8.008, 9.599, 13.936], [2.05, 4.373, 20.333]]}, "structure_after_r2SCAN": {"cell_angstrom": [10.5, 10.5, 29.0], "elements": "O O O O O O Si Si Si O O O Si O Si Si Si Si O O O O O Si O O O Si O O Si O O O Si O O O Si O O Si O O O O O Si Si O Si O O O O O Si O O Si O Si O Si Si Si O O Si O O O O Hf Hf O Hf Hf O O Hf O O O Hf O O O O O O O Hf O Hf O O O O O Hf Hf O O O Hf Hf Hf O Hf O Hf O O O Hf O Hf O O O O O Hf O O O O O Hf O O Hf O Hf O O O Hf O O Hf Hf O O O O Sm Sm Sm Sm O Sm Sm O Sm O O O Sm O O O O", "tags": "11001100000011010001100001110101101101101100000100001011100001010101011112222112122221212122212121222122211211112112121221211112221211111111221211111111111111111111", "positions_angstrom": [[0.852, 5.348, 12.068], [3.074, 5.761, 10.658], [2.245, 6.961, 5.88], [9.739, 0.756, 5.094], [9.836, 1.292, 9.6], [5.647, 10.177, 10.594], [4.377, 3.445, 6.662], [8.325, 4.834, 6.442], [2.793, 5.748, 6.809], [3.972, 4.904, 6.03], [1.731, 2.239, 8.732], [9.006, 8.667, 5.422], [4.019, 9.567, 10.823], [3.576, 9.71, 12.341], [6.05, 4.673, 8.67], [9.143, 9.317, 13.095], [5.438, 9.182, 6.498], [8.047, 7.608, 6.219], [8.058, 1.578, 6.865], [1.134, 1.196, 11.139], [3.91, 8.083, 10.218], [2.16, 9.079, 7.631], [0.265, 2.458, 6.67], [9.608, 6.411, 8.453], [4.755, 3.789, 8.222], [6.909, 4.043, 9.906], [7.024, 6.888, 14.324], [-0.05, 0.152, 10.625], [3.973, 8.956, 5.823], [8.831, 4.194, 11.696], [6.451, 1.424, 6.742], [6.309, 3.908, 12.577], [3.504, 4.385, 12.747], [10.213, 9.863, 7.301], [10.156, 4.859, 11.035], [0.394, 3.741, 10.181], [1.187, 9.284, 5.224], [5.472, 6.042, 9.338], [4.772, 3.361, 13.053], [9.506, 5.06, 7.555], [9.622, 6.025, 10.027], [2.566, 5.616, 12.19], [5.422, 9.258, 8.141], [1.712, 4.614, 7.281], [3.032, 2.526, 6.548], [6.487, 8.022, 6.092], [5.645, 2.652, 6.03], [3.969, 6.615, 9.597], [9.346, 2.083, 6.004], [3.34, 6.514, 8.121], [2.411, 8.58, 6.095], [6.914, 4.845, 7.289], [8.785, 7.76, 12.652], [8.411, 7.38, 7.828], [0.537, 9.401, 9.793], [9.465, 10.188, 11.772], [0.679, 2.208, 9.921], [0.404, 7.352, 8.224], [8.251, 6.157, 5.505], [1.647, 2.975, 7.303], [6.047, 0.08, 5.939], [7.145, 7.316, 12.749], [5.942, 1.275, 8.275], [7.26, 4.553, 11.414], [10.173, 9.781, 5.68], [5.187, 0.079, 9.065], [8.738, 3.546, 5.521], [3.608, 0.092, 9.558], [0.667, 8.96, 8.245], [7.086, 6.116, 11.659], [0.282, 5.3, 17.962], [4.636, 1.894, 12.535], [1.578, 7.688, 19.134], [1.849, 5.248, 22.25], [8.846, 5.242, 22.256], [0.097, 1.107, 21.958], [0.102, 7.832, 23.351], [7.105, 8.833, 19.591], [5.399, 10.258, 20.129], [7.1, 6.357, 21.971], [0.092, 8.9, 19.755], [7.1, 1.108, 21.965], [5.352, 6.688, 23.782], [0.082, 3.828, 21.767], [3.598, 2.579, 23.351], [1.895, 10.103, 20.088], [1.847, 1.439, 23.768], [8.961, 7.75, 19.42], [5.346, 3.876, 23.736], [6.964, 7.469, 17.832], [1.857, 9.132, 23.714], [3.616, 9.081, 21.763], [0.094, 2.58, 23.35], [7.03, 5.123, 18.582], [3.607, 7.834, 23.35], [2.172, 4.776, 15.89], [8.853, 9.129, 23.728], [9.046, 5.093, 20.011], [1.853, 6.692, 23.774], [1.841, 3.878, 23.717], [5.353, 10.493, 22.246], [0.028, 9.247, 16.144], [8.849, 1.434, 23.776], [3.602, 1.108, 21.956], [5.357, 9.13, 23.726], [7.131, 3.517, 19.692], [5.356, 1.053, 18.51], [5.352, 5.243, 22.259], [9.347, 7.526, 16.379], [3.499, 3.682, 19.744], [0.155, 9.958, 18.051], [5.332, 6.235, 18.454], [5.344, 1.433, 23.774], [3.762, 7.527, 17.889], [8.904, 10.346, 16.138], [7.096, 2.58, 23.358], [6.91, 2.287, 18.017], [8.848, 10.493, 22.249], [9.494, 4.901, 14.325], [8.855, 6.686, 23.78], [3.606, 3.829, 21.77], [6.834, 10.104, 18.006], [3.604, 6.356, 21.966], [3.96, 4.026, 16.317], [1.522, 7.534, 15.947], [3.504, 4.998, 18.128], [5.372, 7.751, 19.864], [8.84, 3.877, 23.734], [7.094, 3.826, 21.773], [1.851, 10.497, 22.243], [1.746, 10.321, 15.813], [0.099, 6.354, 21.965], [3.603, 8.861, 19.55], [3.823, 10.224, 18.128], [0.161, 3.754, 19.602], [1.887, 2.491, 19.647], [5.402, 5.377, 16.454], [8.922, 2.588, 19.812], [2.035, 6.447, 17.602], [5.236, 2.467, 19.931], [0.096, 9.079, 21.765], [7.105, 7.833, 23.358], [8.722, 6.139, 18.101], [7.106, 9.078, 21.768], [5.035, 3.438, 14.673], [3.9, 2.408, 17.543], [6.065, 8.374, 12.364], [7.14, 8.86, 15.956], [1.933, 0.936, 17.973], [8.802, 1.008, 18.157], [5.809, 10.497, 13.017], [8.799, 10.188, 20.088], [0.031, 3.917, 16.076], [7.183, 4.801, 15.02], [5.123, 9.604, 14.977], [0.18, 6.684, 14.077], [0.107, 2.444, 17.733], [-0.025, 9.055, 13.999], [2.462, 6.842, 13.229], [3.054, 8.951, 14.547], [5.153, 5.038, 20.141], [8.546, 4.61, 16.726], [7.875, 9.944, 13.815], [1.848, 4.965, 20.178]]}, "notes_on_the_results": {"known_limit": "Where our DFT code holds a lanthanide's 4f shell in the core, it uses pslibrary's PAW files with an added f projector. That projector was set by agreement with VASP, so a repeat in VASP isn't wholly independent. "}, "run_times": ["melt and quench of 2 cells with the learned potential PET-MAD, 64 runs (164 atoms): 2,172 to 5,386 s each on 4 vCPUs (AMD EPYC, Intel Xeon).", "r²SCAN relaxation in our DFT code, 128 runs (164 atoms): 154 to 1,190 s each on 16 vCPUs (AMD EPYC, Intel Xeon).", "HSE06 single point in our DFT code, 4 runs (164 atoms): 457 to 624 s each on 16 vCPUs (AMD EPYC)."]}